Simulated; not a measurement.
{"formula": "Ba2Y2O5", "space_group": "C2/m", "property": "point defect", "of": {"defect": "F on O's site", "site": ["O", "2a", 0, 0, 0]}, "method": {"name": "HSE06 supercell at one k-point, with the atoms held where r²SCAN left them after a search in PBEsol, and corrected for its size", "program": "VASP 6.6.1, with our DFT code for the band gap and the permittivities, and pydefect 0.10.1 for the correction", "known_error": "Twenty donors' levels were 0.13 eV from measured ones on average, but the eight deeper than 0.1 eV were 0.3 off and the worst 1.2."}, "notes": ["Charges from +1 to −1 were calculated, in a supercell of 72 atoms whose images lie 11.1 Å apart. There, at one mean-value k-point, away from Γ, VASP relaxed twelve defect structures with PBEsol, and then, with r²SCAN, the best at each charge that the defect held. A relaxation stops, often at its first step in the second functional, once it is predicted to gain under 4 meV more in the first or 8 meV in the second, and that gain is counted. One that runs out of steps may have up to 50 meV left. The size correction (after Kumagai and Oba) uses a static permittivity of 13.9 to 19.9 by axis. Of three sites it is on the one that is lowest at a charge of +1, by 0.19 and 0.49 eV in PBEsol. Its other charges were started only there, and on another site its levels may differ.", "Only the nearest neighbours are listed, so longer bonds may be left out.", "The remaining notes are on the crystal's structure and ground state.", "The gap in r²SCAN is typically 20 to 30% too narrow, by our tests."], "caution": "Some of these results are doubtful; see the notes after them.", "values": {"host_band_gap_eV": 4.35, "stable_charges": [1, 0], "transition_levels": [{"charges": "+1/0", "above_valence_band_eV": 4.31, "below_conduction_band_eV": 0.04, "kind": "shallow donor"}]}, "structure": {"cell": {"a": 12.346, "b": 4.299, "c": 7.082, "beta": 123.71}, "sites": [["Ba", "4i", 0.3702, 0, 0.0214], ["Y", "4i", 0.1125, 0, 0.4132], ["O", "2a", 0, 0, 0], ["O", "4i", 0.1133, 0, 0.7265], ["O", "4i", 0.3442, 0, 0.6188]], "relaxed_in": "r²SCAN", "starting_structure": "a calculated one from the Alexandria database"}, "ground_state": {"method": "r²SCAN", "program": "our DFT code", "energy_above_hull_meV_per_atom": 56, "magnetic_order": "none"}, "notes_on_the_results": {"notes": ["VASP then ran HSE06 on two of the defect's structures and on the perfect cell, with the atoms held. Those are the states that were stable in r²SCAN or might become so, and the hybrid hasn't tested any other charge. The valence-band top is the perfect cell's highest level, moved by r²SCAN's step from its k-point to the true top, and the gap of 4.3 eV is HSE06's by our DFT code.", "As the Fermi level rises through the gap, the defect's charge goes from +1 to 0. (+1/0) is shallow: no deeper state of its electron was found, and a hydrogen-like model with a calculated band mass of 0.69 free-electron masses binds it by roughly 0.035 eV. No negative state was found to be stable in the gap.", "Counting from the valence-band top, the study from r²SCAN's energies, in the same gap, has (+1/0) shallow, about 0.035 eV from the conduction-band bottom by a hydrogen-like model.", "At a charge of +1, it has 2 Y at 2.55 to 2.60 Å, 4 Ba at 2.81 Å and 6 O at 2.88 to 3.10 Å, where O had 2 Y at 2.45 Å, 4 Ba at 2.73 Å and 6 O at 2.95 to 3.14 Å.", "In HSE06 some of the charge is in a band at a charge of 0, so that state is left out.", "At a charge of −1 the extra electrons spread widely from each of the search's usual starting structures that settled in PBEsol, whose conduction band lies too low. So four distorted starting structures were relaxed again at a k-point where that band lies 0.55 eV higher. None gave a settled structure with those electrons localised in the gap. A DX centre isn't ruled out.", "These further numbers aren't settled. A state at a charge of 0 isn't counted, since some of the charge is in a band. If it is counted, then by HSE06's own states, at +1 and 0, (+1/0) lies 0.15 eV below the conduction-band bottom. The energy of so spread an electron depends on the cell. At its one k-point, the perfect crystal's lowest empty level lies 0.13 eV above the conduction-band bottom, and the electron gains up to 0.10 eV by exchange with itself.", "A shallow level's depth isn't the hybrid's own, since the model takes its mass and permittivity from the study in r²SCAN. HSE06 often makes so wide a gap too narrow, by a few tenths of an eV or, in the widest, by over 2 eV, so levels may lie further from one edge or both than is given, and one just inside the true gap may be missed.", "The remaining notes are on the crystal's structure and ground state.", "Another structure of this formula, one built by analogy in space group Pbam, lies 5 meV per atom below the crystal."]}, "run_times": {"this_property": ["Our DFT code, r²SCAN single point (9 atoms, 72 k-points): 7 s on 4 vCPUs (Intel Xeon Platinum 8488C).", "Our DFT code, HSE06 single point with band energies (9 atoms, 36 k-points, bands at 3 k-points): 29 s on 16 vCPUs (AMD EPYC).", "Our DFT code, r²SCAN single point with band energies (9 atoms, 135 k-points, bands at 4 k-points): 6 s on 4 vCPUs (AMD EPYC 9R45).", "Our DFT code, r²SCAN DFPT Γ-point phonons, permittivity and Born charges with their ground state (9 atoms, 72 k-points, further k-points of its own for the field's response): 19 s on 16 vCPUs (AMD EPYC).", "pydefect, finite-size charge corrections, 12 runs: 2 to 3 s each on 4 vCPUs, summing to 26 s.", "Its runs, timed or not, include those on the perfect crystal, and the semilocal search for the defect's structures."]}}